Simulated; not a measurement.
{"formula": "Sr2MnZrO6", "space_group": "Fm-3m", "property": "Bader charges", "method": {"name": "r²SCAN+U (U = 1.7 eV on Mn), with Bader's analysis of the density", "program": "our DFT code", "known_error": "In our tests on over 100 crystals, our DFT code's and VASP's mean charges of an element differed by 0.01 e in the median, and by about 0.3 e at most, in perchlorates, where our DFT code's match a calculation with all the electrons."}, "notes": ["A Bader charge is not an oxidation state: in a salt it's usually smaller, and in an alloy it also counts how the atoms share the space.", "Our own script averages the atoms' charges, and gives any maximum of the density on a bond between two like atoms of a non-metal or metalloid to those atoms.", "The remaining notes are on the crystal's structure and ground state.", "In our tests on oxides, the gap in r²SCAN with a U missed measured ones by 0.5 eV on average, and was about as often too wide as too narrow.", "r²SCAN+U can choose the wrong magnetic order, or give one to a crystal that really has none."], "caution": "The crystal's structure or ground state is in some doubt; see the notes after the results.", "values": {"mean_charges_e": {"Sr": 1.63, "Mn": 2.05, "Zr": 2.6, "O": -1.32}, "mean_basin_volumes_Å3": {"Sr": 15.9, "Mn": 6.5, "Zr": 9.6, "O": 12.7}}, "structure": {"cell": {"a": 7.919}, "sites": [["Sr", "8c", 0.25, 0.25, 0.25], ["Mn", "4a", 0, 0, 0], ["Zr", "4b", 0.5, 0.5, 0.5], ["O", "24e", 0.2393, 0, 0]], "relaxed_in": "r²SCAN+U (U = 1.7 eV on Mn)", "starting_structure": "a calculated one from the Materials Project"}, "ground_state": {"method": "r²SCAN+U", "program": "our DFT code", "energy_above_hull_meV_per_atom": 0, "magnetic_order": "antiferromagnetic"}, "notes_on_the_results": {"notes": ["The remaining notes are on the crystal's structure and ground state.", "In rougher runs, whose k-points may differ, another magnetic order has nearly the lowest one's energy, and a gap in r²SCAN+U that is about 0.5 eV wider."]}, "run_times": {"this_property": ["Our DFT code, r²SCAN+U single point with Bader charges (20 atoms, 216 k-points, spin-polarised): 21 s on 16 vCPUs (AMD EPYC)."]}}